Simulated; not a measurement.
{"formula": "TaV2Ga", "space_group": "P4/mmm", "property": "orbital make-up of the electronic states", "method": {"name": "r²SCAN, with Löwdin's projections of the states", "program": "our DFT code", "known_error": "In our tests on 61 crystals, our DFT code and VASP agreed within 0.05 eV on a centre and 1 point on a share nine times in ten, but another choice of orbitals often changes a share by 10 to 60% of itself, and typically moves a centre by 0.1 eV, or by 0.3 for an early metal's d and 0.7 for a metal's p."}, "notes": ["Our DFT code projects the states on free atoms' orbitals, made orthogonal by Löwdin's method, and our own script averages over energy, so counts and shares are approximate.", "A shell's centre is the mean energy of the middle 80% of its filled states, over all its element's atoms, and its marks are the means around their 10% and 90% points. Its count includes its share of the bonds, so a formally empty shell has one too.", "Energies are from the Fermi level, and states are counted down to −17 eV. A shell may have gaps between its marks, so its centre is a mean and needn't be a level. Weight in a distant band can pull a mark far out, and the centre too.", "Densities of states are of both spins, and are converged to about 5%, except beside narrow peaks and in dips. Those at the Fermi level are averaged over about 0.1 eV, so beside a steep edge they take in its tail.", "The rest of the states lies in shells that aren't named, such as most elements' outer s, or in no orbital, as between the atoms. Most metals' empty p shells aren't projected on, so their neighbours' counts and shares take in part of that weight.", "These states are calculated without spin–orbit coupling, which would split Ta 5d.", "The remaining notes are on the crystal's structure and ground state.", "r²SCAN can give a metal moments that are too large, or that the real one lacks, and can choose the wrong order.", "r²SCAN's large moments on V made several metals' volumes over 5% too large in our tests."], "structure": {"cell": {"a": 3.208, "c": 5.915}, "sites": [["Ta", "1a", 0, 0, 0], ["V", "2h", 0.5, 0.5, 0.2529], ["Ga", "1b", 0, 0, 0.5]], "relaxed_in": "r²SCAN", "starting_structure": "a calculated one from the Alexandria database"}, "values": {"filled_shells": {"Ta 5d": {"electrons_per_atom": 4.1, "centre_eV": -2.37, "lower_mark_eV": -4.2, "upper_mark_eV": -0.9}, "V 3d": {"electrons_per_atom": 3.9, "centre_eV": -1.91, "lower_mark_eV": -3.9, "upper_mark_eV": -0.7}, "Ga 4s": {"electrons_per_atom": 1.2, "centre_eV": -7.16, "lower_mark_eV": -9.1, "upper_mark_eV": -3.8}, "Ga 4p": {"electrons_per_atom": 2.6, "centre_eV": -3.1, "lower_mark_eV": -6.6, "upper_mark_eV": -0.9}}, "states_at_the_fermi_level_per_eV_per_atom": 0.5, "mean_states_per_eV_per_atom_in_ranges_from_the_fermi_level": {"−1.5 to 0 eV": 0.78, "−0.3 to 0 eV": 0.36, "0 to 0.3 eV": 0.75, "0 to 1.5 eV": 0.98}, "shares_at_the_fermi_level_percent": {"V 3d": 64, "Ta 5d": 22, "Ga 4p": 5, "Ga 4s": 1, "the rest": 7}, "states_at_the_fermi_level_per_eV_per_atom_of_its_element": {"Ta 5d": 0.45, "V 3d": 0.65, "Ga 4s": 0.022, "Ga 4p": 0.11}}, "ground_state": {"method": "r²SCAN", "program": "our DFT code", "energy_above_hull_meV_per_atom": 59, "magnetic_order": "antiferromagnetic"}, "notes_on_the_results": {"notes": ["Within 1.5 eV of the Fermi level the density of states, per eV and atom and averaged over about 0.1 eV, is highest (1.84) at +0.85 eV. It stays above half of that from +0.53 to +1.13 eV. Within 1.5 eV of the Fermi level it is lowest (0.18) at the upper end of that range."]}, "run_times": {"this_property": ["Our DFT code, r²SCAN single point with density of states (8 atoms, 384 k-points, 2,475-point k-mesh for the density of states, spin-polarised): 14 s on 16 vCPUs (AMD EPYC)."]}}